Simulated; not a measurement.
{"formula": "Y2GeRuO8", "space_group": "C2", "property": "electric field gradients and quadrupole couplings", "method": {"name": "r²SCAN", "program": "dft", "known_error": "In our tests on 74 crystals, none a known magnet or with a U, 83 quadrupole couplings lay typically 10% from the measured ones, but small ones can be far off, and in four salts with nearly degenerate d orbitals Fe's Mössbauer splittings were mostly 1.6 to 3 times too large."}, "notes": ["The gradients are for atoms at rest. Vzz is the tensor's principal value of largest size. A coupling is the size of eQVzz/h, for the isotope's tabulated quadrupole moment Q (Stone, IAEA, INDC(NDS)-0833, 2021). A site's number counts its element's sites in the structure's order.", "The gradients are those of the magnetic state, whose order, uneven filling of the orbitals or slight distortion can give a site a gradient or an asymmetry that the structure's symmetry forbids. Where it makes a site's atoms differ, the largest is given. An NQR line leaves out the hyperfine field of that order, which would split it.", "The remaining notes are on the crystal's structure and ground state.", "r²SCAN can choose the wrong magnetic order, or give one to a crystal that really has none."], "caution": "Some of these results are doubtful; see the notes after them.", "values": {"sites": {"Y1": {"Vzz_1e21_V_per_m2": -9.27, "asymmetry": 0.99}, "Y2": {"Vzz_1e21_V_per_m2": 3.15, "asymmetry": 0.27}, "Ge": {"Vzz_1e21_V_per_m2": -5.78, "asymmetry": 0.0, "isotope": "73Ge", "quadrupole_coupling_size_MHz": 27.4, "highest_NQR_line_MHz": 4.57}, "Ru": {"Vzz_1e21_V_per_m2": 13.5, "asymmetry": 0.16, "isotope": "101Ru", "quadrupole_coupling_size_MHz": 150, "highest_NQR_line_MHz": 44.7}, "O1": {"Vzz_1e21_V_per_m2": 8.33, "asymmetry": 0.37, "Vzz_axis": "towards a neighbouring Ru", "isotope": "17O", "quadrupole_coupling_size_MHz": 5.16, "highest_NQR_line_MHz": 1.51}, "O2": {"Vzz_1e21_V_per_m2": 9.68, "asymmetry": 0.47, "Vzz_axis": "towards a neighbouring Ge", "isotope": "17O", "quadrupole_coupling_size_MHz": 5.99, "highest_NQR_line_MHz": 1.73}, "O3": {"Vzz_1e21_V_per_m2": 7.54, "asymmetry": 0.86, "Vzz_axis": "towards a neighbouring Ge", "isotope": "17O", "quadrupole_coupling_size_MHz": 4.67, "highest_NQR_line_MHz": 1.26}, "O4": {"Vzz_1e21_V_per_m2": 10.4, "asymmetry": 0.2, "Vzz_axis": "at 16° to its shortest bond (to Ru)", "isotope": "17O", "quadrupole_coupling_size_MHz": 6.47, "highest_NQR_line_MHz": 1.92}}}, "structure": {"cell": {"a": 6.92, "b": 11.075, "c": 4.92, "beta": 131.24}, "sites": [["Y", "2a", 0, 0, 0], ["Y", "2b", 0, 0.2653, 0.5], ["Ge", "2a", 0, 0.5118, 0], ["Ru", "2b", 0, 0.724, 0.5], ["O", "4c", 0.1434, 0.8337, 0.4064], ["O", "4c", 0.1571, 0.4247, 0.9], ["O", "4c", 0.2183, 0.5976, 0.4112], ["O", "4c", 0.2259, 0.1712, 0.0533]], "relaxed_in": "r²SCAN", "starting_structure": "a guess, made by putting other elements into another crystal's structure, and relaxing or resizing it with learned potentials"}, "ground_state": {"method": "r²SCAN", "program": "dft", "energy_above_hull_meV_per_atom": 18, "magnetic_order": "antiferromagnetic"}, "notes_on_the_results": {"notes": ["By Löwdin's projections, O1's p orbital along the axis of Vzz holds 1.46 electrons, and the two across it 1.67 each on average; O2's p orbital along the axis of Vzz holds 1.54 electrons, and the two across it 1.76 each on average; O4's p orbital along the axis of Vzz holds 1.43 electrons, and the two across it 1.70 each on average. These counts move charge from anions to cations, so they compare only between sites with like neighbours, and to about 0.03 electron. In our tests such counts followed large changes of a gradient, but not always those of about 10%.", "Where the asymmetry is near 1, Vzz's sign and axis say little.", "The remaining notes are on the crystal's structure and ground state.", "Without a U, the gap in r²SCAN of a compound with moments on an open d shell can be several times too narrow.", "The ground state leaves out spin–orbit coupling, which is strong on Ru, and can change or remove the moments, and with them the order and any gap."]}, "run_times": {"this_property": ["r²SCAN single point with electric field gradients (24 atoms, 360 k-points, spin-polarised): 59 s on 16 vCPUs (AMD EPYC).", "r²SCAN single point (24 atoms, 360 k-points, spin-polarised): 74 s on 16 vCPUs (AMD EPYC).", "Together these used 35 vCPU-minutes."]}}